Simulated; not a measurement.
{"formula": "Sc6RuIn3", "space_group": "P2_1/m", "property": "altermagnetism and spin splitting", "method": {"name": "r²SCAN", "program": "dft", "known_error": "Its classing of a given order agreed with a second analysis for all 137 antiferromagnets in our tests, so it is as sure as the calculated order and structure."}, "notes": ["The remaining notes are on the crystal's structure and ground state.", "r²SCAN can give a metal moments that are too large, or that the real one lacks, and can choose the wrong order."], "values": {"is_altermagnet": false, "largest_spin_moment_within_a_sphere_μB": 0.45}, "structure": {"cell": {"a": 8.613, "b": 4.939, "c": 10.598, "beta": 106.93}, "sites": [["Sc", "2e", 0.0475, 0.25, 0.4183], ["Sc", "2e", 0.2843, 0.25, 0.006], ["Sc", "2e", 0.3691, 0.25, 0.3309], ["Sc", "2e", 0.4094, 0.25, 0.6418], ["Sc", "2e", 0.6445, 0.25, 0.1755], ["Sc", "2e", 0.8072, 0.25, 0.8286], ["Ru", "2e", 0.5395, 0.25, 0.9044], ["In", "2e", 0.1085, 0.25, 0.7185], ["In", "2e", 0.7201, 0.25, 0.5217], ["In", "2e", 0.9826, 0.25, 0.1184]], "relaxed_in": "r²SCAN", "starting_structure": "a calculated one from the Alexandria database"}, "ground_state": {"method": "r²SCAN", "program": "dft", "energy_above_hull_meV_per_atom": 53, "magnetic_order": "antiferromagnetic"}, "notes_on_the_results": {"notes": ["In the calculated order, spins are parallel out to 7.87 Å, and opposed in all of the Sc1–Sc3 pairs at 8.09 Å and in none of the Sc3–Sc3 pairs at 8.25 Å. That leaves out the Sc atoms with smaller moments. An element's sites are numbered as they come in the structure. The real crystal's pattern can be another.", "It isn't an altermagnet, since a translation takes one spin's atoms to the other's, which makes the two spins' bands the same at every k-point. None of the orders that were searched is one."]}}